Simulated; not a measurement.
{"formula": "TbN", "space_group": "Fm-3m", "property": "formation and cohesive energy", "units": {"formation energy": "eV per atom"}, "notes": ["The measured volume is a single paper's, mostly at room temperature, and other papers' can differ from it by 1 or 2%.", "These energies are for 0 K, without zero-point motion, and without spin–orbit coupling unless their method names it.", "The starting structure is a measured one from the Crystallography Open Database, with 2 atoms in the primitive cell.", "Our PAW files hold the 4f electrons of Tb in the core, as those of a trivalent ion, so its 4f moments and levels are left out unless a method treats that shell by name.", "A method without structure_from relaxed the crystal itself. Its time sums all of its runs on this crystal, with any search of magnetic orders. A method with structure_from starts from that ground state, whose runs its time leaves out, and so does one with relaxed_again_from, which then relaxes the crystal by its own method. Runs on elements and free atoms, which many crystals share, are mostly left out too. Machines differ, so like runs' times can differ severalfold. K-points are counted before symmetry."], "calculated": {"the local density approximation": [{"method": "LDA", "program": "our DFT code", "notes": ["Its PAW files were made for PBE, and in tests two programs' LDA formation energies typically differed by 0.01 eV per atom, and by 0.02 in oxides."], "values": {"formation energy": -1.982}, "volume_above_measured_percent": -5.0, "vCPU_hours": 0.051, "longest_run": "Our DFT code, LDA relaxation (2 atoms, 19×19×19 k-mesh, 4 steps): 14 s on 4 vCPUs (Intel Xeon)"}], "GGAs": [{"method": "AM05", "program": "VASP 6.6.1", "notes": ["H₂ and N₂ may have been run in smaller boxes in this functional, which moves their energies by about 4 and 3 meV per atom."], "values": {"formation energy": -1.685}, "volume_above_measured_percent": -2.7}, {"method": "BLYP", "program": "our DFT code", "values": {"formation energy": -1.638}, "volume_above_measured_percent": 4.3, "vCPU_hours": 0.026, "longest_run": "Our DFT code, BLYP relaxation (2 atoms, 9×9×9 k-mesh, 6 steps): 8 s on 4 vCPUs (Intel Xeon)"}, {"method": "PBE", "program": "our DFT code", "values": {"formation energy": -1.629}, "volume_above_measured_percent": 0.8, "vCPU_hours": 0.049, "longest_run": "Our DFT code, PBE relaxation (2 atoms, 19×19×19 k-mesh, 4 steps): 15 s on 4 vCPUs (Intel Xeon)"}, {"method": "PBEsol", "program": "our DFT code", "values": {"formation energy": -1.785}, "volume_above_measured_percent": -2.6, "vCPU_hours": 0.044, "longest_run": "Our DFT code, PBEsol relaxation (2 atoms, 15×15×15 k-mesh, 4 steps): 9 s on 4 vCPUs (Intel Xeon)"}, {"method": "revPBE", "program": "our DFT code", "values": {"formation energy": -1.489}, "volume_above_measured_percent": 2.5, "vCPU_hours": 0.053, "longest_run": "Our DFT code, revPBE relaxation (2 atoms, 19×19×19 k-mesh, 4 steps): 15 s on 4 vCPUs (Intel Xeon)"}, {"method": "RPBE", "program": "our DFT code", "values": {"formation energy": -1.466}, "volume_above_measured_percent": 3.1, "vCPU_hours": 0.047, "longest_run": "Our DFT code, RPBE relaxation (2 atoms, 15×15×15 k-mesh, 7 steps): 14 s on 4 vCPUs (Intel Xeon)"}], "GGAs with dispersion forces": [{"method": "BEEF-vdW", "program": "VASP 6.6.1", "values": {"formation energy": -1.625}, "volume_above_measured_percent": 1.4}, {"method": "optB86b-vdW", "program": "VASP 6.6.1", "values": {"formation energy": -1.878}, "volume_above_measured_percent": -1.1}, {"method": "optB88-vdW", "program": "VASP 6.6.1", "values": {"formation energy": -1.905}, "volume_above_measured_percent": 0.1}, {"method": "PBE+D3", "program": "our DFT code", "values": {"formation energy": -1.773}, "volume_above_measured_percent": -1.4, "vCPU_hours": 0.053, "longest_run": "Our DFT code, PBE+D3 relaxation (2 atoms, 19×19×19 k-mesh, 4 steps): 16 s on 4 vCPUs (Intel Xeon)"}, {"method": "rev-vdW-DF2", "program": "VASP 6.6.1", "values": {"formation energy": -1.853}, "volume_above_measured_percent": -1.0}, {"method": "revPBE+D3", "program": "our DFT code", "values": {"formation energy": -1.762}, "volume_above_measured_percent": -1.7, "vCPU_hours": 0.042, "longest_run": "Our DFT code, revPBE+D3 relaxation (2 atoms, 15×15×15 k-mesh, 4 steps): 10 s on 4 vCPUs (Intel Xeon)"}, {"method": "rVV10", "program": "VASP 6.6.1", "values": {"formation energy": -1.757}, "volume_above_measured_percent": 2.7}, {"method": "vdW-DF-cx", "program": "VASP 6.6.1", "values": {"formation energy": -1.873}, "volume_above_measured_percent": -2.0}, {"method": "vdW-DF2", "program": "VASP 6.6.1", "values": {"formation energy": -1.754}, "volume_above_measured_percent": 6.5}, {"method": "vdW-DF3-opt2", "program": "VASP 6.6.1", "values": {"formation energy": -1.886}, "volume_above_measured_percent": -1.4}], "meta-GGAs": [{"method": "LAK", "program": "VASP 6.6.1", "values": {"formation energy": -1.783}, "volume_above_measured_percent": 2.1}, {"method": "MS2", "program": "VASP 6.6.1", "values": {"formation energy": -1.727}, "volume_above_measured_percent": -2.2}, {"method": "revTPSS", "program": "VASP 6.6.1", "notes": ["In our tests this functional took one or more elements, which it isn't run on, to energies that seem too low by over 0.1 eV per atom. A compound could do the same."], "values": {"formation energy": -1.749}, "volume_above_measured_percent": -0.8}, {"method": "SCAN", "program": "VASP 6.6.1", "values": {"formation energy": -1.925}, "volume_above_measured_percent": -1.6}], "hybrid functionals": [{"method": "B3LYP", "program": "our DFT code", "values": {"formation energy": -1.791}, "volume_above_measured_percent": 2.2, "vCPU_hours": 0.25, "longest_run": "Our DFT code, B3LYP relaxation (2 atoms, 7×7×7 k-mesh, 5 steps): 27 s on 16 vCPUs (Intel Xeon)"}, {"method": "HSE06", "program": "our DFT code", "values": {"formation energy": -1.748}, "volume_above_measured_percent": -0.7, "vCPU_hours": 0.23, "longest_run": "Our DFT code, HSE06 relaxation (2 atoms, 7×7×7 k-mesh, 4 steps): 31 s on 16 vCPUs (Intel Xeon)"}, {"method": "HSE06+D3", "program": "our DFT code", "values": {"formation energy": -1.938}, "volume_above_measured_percent": -3.7, "vCPU_hours": 0.17, "longest_run": "Our DFT code, HSE06+D3 relaxation (2 atoms, 7×7×7 k-mesh, 5 steps): 19 s on 16 vCPUs (AMD EPYC)"}, {"method": "HSEsol", "program": "our DFT code", "values": {"formation energy": -1.878}, "volume_above_measured_percent": -2.9, "vCPU_hours": 0.33, "longest_run": "Our DFT code, HSEsol relaxation (2 atoms, 7×7×7 k-mesh, 5 steps): 31 s on 16 vCPUs (Intel Xeon)"}, {"method": "PBE0", "program": "our DFT code", "values": {"formation energy": -1.764}, "volume_above_measured_percent": -0.6, "vCPU_hours": 0.29, "longest_run": "Our DFT code, PBE0 relaxation (2 atoms, 7×7×7 k-mesh, 4 steps): 42 s on 16 vCPUs (AMD EPYC)"}, {"method": "r²SCAN0", "program": "our DFT code", "values": {"formation energy": -1.947}, "volume_above_measured_percent": -1.1, "vCPU_hours": 0.33, "longest_run": "Our DFT code, r²SCAN0 relaxation (2 atoms, 7×7×7 k-mesh, 4 steps): 29 s on 16 vCPUs (Intel Xeon)"}, {"method": "r²SCANh", "program": "our DFT code", "values": {"formation energy": -1.939}, "volume_above_measured_percent": -0.7, "vCPU_hours": 0.34, "longest_run": "Our DFT code, r²SCANh single point with band energies (2 atoms, 8×8×8 k-mesh, bands at 1 k-point): 30 s on 16 vCPUs (Intel Xeon)"}]}, "without_a_value": [{"methods": ["OFR2 in VASP"], "why": "Our set-up doesn't run it."}]}